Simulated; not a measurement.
{"formula": "AgSn4Te5", "space_group": "I4/mmm", "property": "Mössbauer parameters", "of": {"nucleus": "119Sn"}, "method": {"name": "r²SCAN+rVV10", "program": "dft", "known_error": "In our tests its isomer shifts missed 27 measured ones by 0.12 mm/s on average, and its splittings were typically a quarter off, and too large for tin(II)."}, "notes": ["The parameters are for atoms at rest. Velocities are for the γ ray of 23.87 keV. The splitting has the sign of eQVzz, for the excited level's tabulated quadrupole moment Q of −132 mb (Stone, IAEA, INDC(NDS)-0833, 2021). A site's number counts its element's sites in the structure's order.", "The isomer shift is against CaSnO₃ or SnO₂, from the density at the nucleus by a straight line that is fitted to the measured shifts of 27 sites. How well it ranks similar crystals hasn't been tested.", "Spin–orbit coupling is left out, which can move the gradients at and beside Sn and Te. In our tests it moved some heavy elements' by next to nothing, and Bi's in Bi₂Se₃ by over half."], "structure": {"cell": {"a": 4.39, "c": 31.055}, "sites": [["Ag", "2a", 0, 0, 0], ["Sn", "4e", 0, 0, 0.1976], ["Sn", "4e", 0, 0, 0.4036], ["Te", "2b", 0, 0, 0.5], ["Te", "4e", 0, 0, 0.0972], ["Te", "4e", 0, 0, 0.3003]], "relaxed_in": "r²SCAN+rVV10", "starting_structure": "a calculated one from the Alexandria database"}, "values": {"sites": {"Sn1": {"isomer_shift_mm_per_s": 3.31, "quadrupole_splitting_mm_per_s": 0.05, "Vzz_1e21_V_per_m2": -0.58, "asymmetry": 0, "Vzz_axis": "along c (towards a neighbouring Te)"}, "Sn2": {"isomer_shift_mm_per_s": 3.23, "quadrupole_splitting_mm_per_s": 0.18, "Vzz_1e21_V_per_m2": -2.14, "asymmetry": 0, "Vzz_axis": "along c (towards a neighbouring Te)"}}, "mean_isomer_shift_mm_per_s": 3.27}, "ground_state": {"method": "r²SCAN+rVV10", "program": "dft", "energy_above_hull_meV_per_atom": 31, "magnetic_order": "none"}, "notes_on_the_results": {"notes": ["At Sn1, a coarser mesh of k-points changes the quadrupole splitting by 0.01 mm/s.", "At Sn2, a coarser mesh of k-points changes the quadrupole splitting by 0.01 mm/s.", "By Löwdin's projections, Sn1's valence shell holds 1.83 s and 2.04 p electrons, of which the p orbital along the axis of Vzz holds 0.69 electrons, and the two across it 0.67 each on average; Sn2's valence shell holds 1.80 s and 2.04 p electrons, of which the p orbital along the axis of Vzz holds 0.69 electrons, and the two across it 0.67 each on average. These counts move charge from anions to cations, so they compare only between sites with like neighbours, and to about 0.03 electron. In our tests an imbalance of under 0.2 electron followed the gradient poorly. In a few test crystals an s electron was worth about +3.6 mm/s of shift, and a p electron −0.4."]}, "run_times": {"this_property": ["r²SCAN+rVV10 single point with electric field gradients, 2 runs (10 atoms): 11 s (675 k-points) and 24 s (1,323 k-points) on 16 vCPUs (AMD EPYC).", "r²SCAN+rVV10 single point (10 atoms, 288 k-points): 24 s on 4 vCPUs (AMD EPYC).", "Together these used 11 vCPU-minutes."]}}